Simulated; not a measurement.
{"formula": "SrNbV2O8", "space_group": "P-3m1", "property": "plasma frequency and Fermi velocity", "method": {"name": "r²SCAN+U (U = 1 eV on V)", "program": "The DFT code and BoltzTraP2 26.3.1", "known_error": "In our tests on 28 metals, its plasma frequencies missed the measured ones by 13% in the median and were mostly too high, most of all in the magnets Fe and FeSn, at 1.7 and 2.6 times the measured."}, "notes": ["BoltzTraP2 interpolated the bands from 394 irreducible k-points. The sums over the Fermi surface are at 300 K, without spin–orbit coupling. The plasma frequency is Drude's, unscreened. All electrons are taken to have one mean free path λ, which isn't calculated. Correlations that make electrons heavier are left out.", "These figures depend on the U, and this method can leave a real Mott insulator metallic.", "These are the figures of the magnetic order that is given, and can change much with that order.", "The remaining notes are on the crystal's structure and ground state.", "r²SCAN+U can choose the wrong magnetic order, or give one to a crystal that really has none."], "caution": "The crystal's structure or ground state is in some doubt; see the notes after the results.", "structure": {"cell": {"a": 5.565, "c": 6.794}, "sites": [["Sr", "1a", 0, 0, 0], ["Nb", "1b", 0, 0, 0.5], ["V", "2d", "1/3", "2/3", 0.2338], ["O", "2d", "1/3", "2/3", 0.9923], ["O", "6i", 0.1612, 0.8388, 0.318]], "relaxed_in": "r²SCAN+U (U = 1 eV on V)", "starting_structure": "a calculated one from the Alexandria database"}, "values": {"plasma_frequency_eV": 1.45, "rms_fermi_velocity_1e5_m_per_s": 2.85, "resistivity_times_mean_free_path_1e-16_ohm_m2": 69.4, "lowest_plasma_frequency_eV": 0.3, "highest_plasma_frequency_eV": 1.76, "resistivity_times_mean_free_path_along_best_axis_1e-16_ohm_m2": 46.8, "resistivity_times_mean_free_path_along_worst_axis_1e-16_ohm_m2": null, "spin_polarisation_of_current_percent": 100}, "ground_state": {"method": "r²SCAN+U", "program": "dft", "energy_above_hull_meV_per_atom": 91, "magnetic_order": "ferromagnetic", "kind_of_order_is_decided_in_this_method": false}, "notes_on_the_results": {"notes": ["The plasma frequency is 1.76 eV in the ab plane and 0.30 along c, with a root mean square of 1.45.", "The resistivity times λ is 46.8 × 10⁻¹⁶ Ω m² in the ab plane and 2000 along c, with a harmonic mean of 69.4. A product of over 999 isn't given as a value, since it is only rough, and the k-mesh's noise can make it far too low.", "The mean plasma frequency is 1.45 eV for the majority spin and 0.00 eV for the minority spin, which add in squares. In these sums the two spins have 0.15 and 0.00 states per eV and atom. With one relaxation time, the current's spin polarisation is 100%, in favour of the majority spin.", "The remaining notes are on the crystal's structure and ground state.", "The magnetic order is undecided, since the lowest states are too close to rank with confidence.", "The Nb and V ions lie on a symmetry axis and, by a rough count from the net moment, may have their d level partly filled, and no run started from a Jahn–Teller distortion that alternates from ion to ion. So r²SCAN+U could have missed a gap that needs such a distortion, or an order of the orbitals or charges.", "The ground state's Fermi level lies about 0.6 eV above a gap of about 2.5 eV, with 1 electron between them for every 12 atoms.", "The crystal comes out as a metal with its U, which suits insulators: a U favours moments, and an order of charges or orbitals that would open a gap can be missed."]}, "run_times": {"this_property": ["r²SCAN+U single point with band energies, 5 runs (12 atoms, 486 k-points, spin-polarised): from 15 s (bands at 60 k-points) to 31 s (bands at 131 k-points) on 16 vCPUs (AMD EPYC), summing to 1.9 min.", "BoltzTraP2, band interpolation and Boltzmann transport, 3 runs (12 atoms, 5 bands): from 3 s (60 irreducible k-points) to 4 s (394 irreducible k-points) on 4 vCPUs (AMD EPYC), summing to 10 s.", "Together these used 31 vCPU-minutes."]}}